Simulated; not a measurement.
{"step": "CH3CCH3* → CH3CCH2* + H*", "face": "TiN(100)", "about": "Part of a network of reactions for the thermal atomic layer deposition of TiN on itself. The slab was cut from the crystal at rev-vdW-DF2's lattice (a = 4.230 Å), and is 6.4 Å thick, with its lowest 50% of atoms held and N and Ti outermost. In rev-vdW-DF2 it had the lowest surface energy of 6 endings with the film's own formula, of 6 low-index faces that aren't polar, each in its smallest cell. In rev-vdW-DF2's tests of this slab with Cl, CO and an adatom, a finer k-mesh than the energies' moved an energy of adsorption by up to 0.03 eV (1.4%), a wider cell (where the site was the same) by 0.010 eV (0.5%), and more held layers by 0.12 eV (6.2%), where the percentages are of those energies' mean size. Its low work function can bring the program's warning of density in the vacuum, but 7.5 Å more vacuum moved the energies of NH₃, NH₂ and Br by under 0.001 eV (0.1% of their binding). Vibrations are taken on a rigid slab, so by the reduced mass the stretch of a bond to one of its N, other than H's, can be a quarter or more too low.", "method": "Plane-wave PAW DFT in our DFT code. rev-vdW-DF2 made the structures and vibrations, from starts that learned potentials proposed, and r²SCAN+rVV10, optB88-vdW and RPBE are single points on those structures. optB88-vdW is close kin to rev-vdW-DF2, so their agreement shows little, and RPBE has no dispersion, so it binds large fragments too weakly. A star marks what is adsorbed. Each fragment is alone in its cell on a clean face, where a film that grows is crowded and rough. Energies are electronic, with no zero-point energy unless they say so. The slab is Ti48N48, with its lowest 48 atoms held, in a cell of 1.07 nm² by 22.5 Å, with a dipole correction. Its k-mesh is 2×2 shifted for structures and 3×3 for energies, which are extrapolated from a Gaussian smearing of 0.2 eV. Each energy had a search for lower electronic states. rev-vdW-DF2's also tested for a magnet, and the other methods have spin only where it found one. Wavenumbers are with the slab held still, so by the reduced mass the stretch of a bond to one of its atoms is too low, by up to about half where that atom is much the lighter. Reactants and products are each at their lowest found, and apart, from runs that aren't among those timed here. Atoms count as bonded within 1.22 times the sum of their covalent radii plus 0.1 Å, and hollows of different stacking aren't told apart.", "search": "The learned potential PET-MAD began 18 scans and 40 guesses with the bonds half made, and refined the lowest, which it also tried at 24 other places. Another learned potential climbed from 32 copies of the lowest tops. DFT tried 3 of the lowest paths, and a lower one may exist. Moves between sites and conformers are taken to be faster than the step. One calculator jumped between all these structures, which is the likely cause of any warning on its trajectory's energy.", "known_errors": ["Against 15 barriers of small molecules on Ru, Rh, Ir and NiAl, derived from measurements (three are those of functionals that match molecular beams, one of them RPBE), the mean absolute error was 0.41 eV (46% of the mean size) in rev-vdW-DF2, 0.50 (55%) in r²SCAN+rVV10, 0.35 (39%) in optB88-vdW and 0.16 (18%) in RPBE. On average rev-vdW-DF2 put the 7 from the gas 0.56 eV (77%) too low, the 5 splittings on the surface 0.29 eV (31%) too low and the 3 recombinations 0.28 eV (22%) too high. In rev-vdW-DF2, 29 differences between them of over 0.2 eV (0.87 on average) were 58% off, and 86% had the right sign. So rev-vdW-DF2 missed our pass mark (0.2 eV and 25%, with differences under 50% off and 85% right in sign). RPBE met it. Trends between faces are barely tested. No measured case had a halogen, a precursor or a large ligand, or was on Mo or a silicide.", "A random 162 steps were searched again on PET-MAD alone, about three times as hard and from another seed. In rev-vdW-DF2 its top was over 0.1 eV lower (about 14% of a typical barrier) in 24, and that much higher in 11. Only 10 of the lower ones were converged saddles that lead to the products, and those were at most 0.5 eV lower.", "As a test of the program alone, VASP made r²SCAN+rVV10 single points on the same structures for 1099 steps of smaller fragments without spin. Its barriers differed from our DFT code's by a mean 0.004 eV (0.6% of their mean size), and by at most 0.03."], "outcome": "The top is a saddle that was converged on DFT's forces, with a negative curvature along its mode. DFT relaxations from its two sides gave the structures before and after it. Those could stop at 0.05 eV/Å, so either may be a shelf and no true minimum.", "top_above_the_reactants_eV": {"rev-vdW-DF2": 1.14, "r²SCAN+rVV10": 1.05, "optB88-vdW": 0.99, "RPBE": 0.94, "range": "0.20 eV, 19% of their mean size (0.15 eV without RPBE)"}, "reaction_energy_eV": {"rev-vdW-DF2": 0.41, "r²SCAN+rVV10": 0.21, "optB88-vdW": 0.2, "RPBE": -0.01, "range": "0.42 eV, 202% of their mean size (0.21 eV without RPBE)", "signs": "too near zero to tell"}, "rates": {"about": "By transition-state theory, at kT/h over the highest in free energy of the top and the two sides, with no tunnelling, diffusion or count of equivalent paths. Where two fragments meet, a constant is per site, and is to be multiplied by both coverages. The adsorbate's atoms vibrate harmonically on a rigid slab, with imaginary modes and those under 50 cm⁻¹ raised to that, which understates the entropy of what is loosely bound.", "°C": [200, 300, 400], "forward": {"rev-vdW-DF2_zero_point_change_to_the_top_eV": -0.22, "rev-vdW-DF2_prefactor_over_the_top_at_300_°C_per_s": "5.9e+13", "log10_rate_constant_per_s": {"rev-vdW-DF2": [3.9, 5.7, 7.0], "r²SCAN+rVV10": [4.8, 6.5, 7.7], "optB88-vdW": [5.5, 7.1, 8.2], "RPBE": [6.1, 7.5, 8.5], "range": [2.2, 1.8, 1.5], "range_without_RPBE": [1.6, 1.4, 1.2]}}, "backward": {"rev-vdW-DF2_zero_point_change_to_the_top_eV": -0.03, "rev-vdW-DF2_prefactor_over_the_top_at_300_°C_per_s": "2.0e+12", "log10_rate_constant_per_s": {"rev-vdW-DF2": [4.8, 6.2, 7.1], "r²SCAN+rVV10": [3.6, 5.2, 6.2], "optB88-vdW": [4.2, 5.6, 6.6], "RPBE": [2.5, 4.2, 5.4], "range": [2.3, 2.0, 1.7], "range_without_RPBE": [1.2, 1.0, 0.9]}}}, "in_rev-vdW-DF2": {"apart": {"CH3CCH3*": "C to 1 N and 1 Ti", "CH3CCH2*": "C to 1 Ti", "H*": "H to 1 Ti"}, "along_the_path": {"before": {"eV_against_the_top_on_the_structures_mesh": -0.85, "parting_C1–H4_Å": 1.11, "bonded": "C to 1 Ti"}, "top": {"eV_against_the_top_on_the_structures_mesh": 0.0, "parting_C1–H4_Å": 1.72, "bonded": "H to 1 Ti; C to 1 Ti"}, "after": {"eV_against_the_top_on_the_structures_mesh": -0.64, "parting_C1–H4_Å": 4.37, "bonded": "H to 1 Ti; C to 1 Ti"}}, "at_the_top": {"bonds_to_the_slab_Å": {"H4–Ti(s)": [1.89], "C5–Ti(s)": [2.1]}, "own_bonds_Å": {"C1–H2": 1.1, "C1–H3": 1.09, "C1–C5": 1.39, "C5–C6": 1.5, "C6–H7": 1.11, "C6–H8": 1.13, "C6–H9": 1.1}, "bader_charge_e": -0.82, "bader_charges_e": {"C1": -0.06, "H2": 0.0, "H3": 0.01, "H4": -0.32, "C5": -0.38, "C6": 0.0, "H7": -0.01, "H8": -0.06, "H9": -0.01}, "work_function_eV": {"clean": 3.17, "with_it": 3.71}, "d_band_centre_of_the_bonded_atoms_when_clean_eV": 0.79, "largest_move_of_a_slab_atom_Å": 0.28, "wavenumbers_cm-1": "820i 80 93 131 209 233 288 387 505 538 785 900 952 977 1005 1127 1162 1311 1331 1412 1422 1460 2677 2908 2947 2975 3080", "structure_Å": "C1 0.00 0.00 2.72; H2 0.15 -0.50 3.69; H3 0.78 0.72 2.48; H4 0.87 -1.23 1.88; C5 -1.26 0.08 2.15; C6 -2.31 -0.81 2.76; H7 -2.13 -1.04 3.83; H8 -2.30 -1.82 2.26; H9 -3.33 -0.42 2.66; Ti(s) 1.13 -1.08 0.01; Ti(s) -1.38 0.60 0.12"}}, "run_times": ["a search for a fragment's poses with the learned potential PET-MAD (105 atoms): 420 s on 16 vCPUs (Intel Xeon).", "a search for a step's saddles with the learned potential PET-MAD (105 atoms): 782 s on 16 vCPUs (Intel Xeon).", "rev-vdW-DF2 search for a saddle and its ends in our DFT code, with the learned potential PET-MAD choosing the steps, 2 runs (105 atoms): 447 to 764 s each on 16 vCPUs (AMD EPYC).", "rev-vdW-DF2 relaxation of a slab in our DFT code (96 atoms): 72 s on 16 vCPUs (Intel Xeon).", "rev-vdW-DF2 single point on a slab in our DFT code, with a search for lower electronic states, 3 runs (96 to 105 atoms): 50 to 546 s each on 16 vCPUs (AMD EPYC, Intel Xeon).", "r²SCAN+rVV10 single point on a slab in our DFT code, with a search for lower electronic states, 2 runs (96 to 105 atoms): 131 to 201 s each on 16 vCPUs (AMD EPYC).", "optB88-vdW single point on a slab in our DFT code, with a search for lower electronic states, 2 runs (96 to 105 atoms): 105 to 191 s each on 16 vCPUs (AMD EPYC, Intel Xeon).", "RPBE single point on a slab in our DFT code, with a search for lower electronic states, 2 runs (96 to 105 atoms): 47 to 74 s each on 16 vCPUs (Intel Xeon).", "searches for saddles and their ends with a learned potential, and not DFT (105 atoms): 21 s on one shared H100.", "rev-vdW-DF2 force constants of an adsorbate by finite differences in our DFT code, 2 runs (105 atoms): 578 to 779 s each on 16 vCPUs (Intel Xeon)."]}